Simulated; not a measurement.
{"formula": "V2Pt9Ga", "space_group": "P4/mmm", "property": "electric field gradients and quadrupole couplings", "method": {"name": "r²SCAN", "program": "dft", "known_error": "These runs use the DFT code's usual PAW data, as the ground state did."}, "notes": ["The gradients are for atoms at rest. Vzz is the tensor's principal value of largest size. A coupling is the size of eQVzz/h, for the isotope's tabulated quadrupole moment Q (Stone, IAEA, INDC(NDS)-0833, 2021). A site's number counts its element's sites in the structure's order.", "Spin–orbit coupling is left out, which can move the gradients at and beside Pt. In our tests it moved some heavy elements' by next to nothing, and Bi's in Bi₂Se₃ by over half.", "The gradients are those of the magnetic state, whose order, uneven filling of the orbitals or slight distortion can give a site a gradient or an asymmetry that the structure's symmetry forbids. Where it makes a site's atoms differ, the largest is given. An NQR line leaves out the hyperfine field of that order, which would split it.", "The remaining notes are on the crystal's structure and ground state.", "r²SCAN can give a metal moments that are too large, or that the real one lacks, and can choose the wrong order."], "caution": "Some of these results are doubtful; see the notes after them.", "structure": {"cell": {"a": 3.891, "c": 11.765}, "sites": [["V", "2g", 0, 0, 0.3301], ["Pt", "1c", 0.5, 0.5, 0], ["Pt", "2e", 0, 0.5, 0.5], ["Pt", "2h", 0.5, 0.5, 0.3347], ["Pt", "4i", 0, 0.5, 0.1706], ["Ga", "1a", 0, 0, 0]], "relaxed_in": "r²SCAN", "starting_structure": "a calculated one from the Alexandria database"}, "values": {"sites": {"V": {"Vzz_1e21_V_per_m2": -2.98, "asymmetry": 0.0, "isotope": "51V", "quadrupole_coupling_size_MHz": 3.74, "highest_NQR_line_MHz": 0.802}, "Pt1": {"Vzz_1e21_V_per_m2": -13.5, "asymmetry": 0.0, "Vzz_axis": "along c"}, "Pt2": {"Vzz_1e21_V_per_m2": -5.15, "asymmetry": 0.16, "Vzz_axis": "at right angles to c"}, "Pt3": {"Vzz_1e21_V_per_m2": -7.02, "asymmetry": 0.0, "Vzz_axis": "along c"}, "Pt4": {"Vzz_1e21_V_per_m2": -11.4, "asymmetry": 0.09, "Vzz_axis": "at right angles to c"}, "Ga": {"Vzz_1e21_V_per_m2": 0.55, "asymmetry": 0.0, "isotope": "69Ga", "quadrupole_coupling_size_MHz": 2.29, "highest_NQR_line_MHz": 1.14}}}, "ground_state": {"method": "r²SCAN", "program": "dft", "energy_above_hull_meV_per_atom": 2, "magnetic_order": "antiferromagnetic"}, "notes_on_the_results": {"notes": ["By Löwdin's projections in the DFT code, Pt1's d orbitals hold 9.00 electrons, and dxy + dx²−y² − (dxz + dyz)/2 − dz² is +0.04, with z along the axis of Vzz; Pt3's d orbitals hold 8.94 electrons, and dxy + dx²−y² − (dxz + dyz)/2 − dz² is +0.01, with z along the axis of Vzz; Pt4's d orbitals hold 8.96 electrons, and dxy + dx²−y² − (dxz + dyz)/2 − dz² is +0.02, with z along the axis of Vzz. These counts move charge from anions to cations, so they compare only between sites with like neighbours, and to about 0.03 electron. A positive imbalance makes Vzz more positive, but uneven p orbitals, which aren't counted, often outweigh it.", "The gradient at Pt1, Pt2, Pt3 and Pt4 is what is left of large parts that cancel.", "At V and Ga, a coarser mesh of k-points may change the gradient by up to a quarter, or by 0.04 × 10²¹ V/m² where it is small.", "We haven't compared a gradient at Pt1, Pt2, Pt3 and Pt4 with measurement, so the known error doesn't cover it."]}, "run_times": {"this_property": ["r²SCAN single point with electric field gradients (24 atoms, 512 k-points, spin-polarised): 98 s on 16 vCPUs (Intel Xeon).", "r²SCAN single point with electric field gradients on a coarser k-mesh as a check (24 atoms, 324 k-points, spin-polarised): 1.7 min on 16 vCPUs (Intel Xeon).", "r²SCAN single point (24 atoms, 324 k-points, spin-polarised): 91 s on 16 vCPUs (Intel Xeon).", "Together these used 78 vCPU-minutes."]}}